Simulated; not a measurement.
{"material": "amorphous Al₀.₇Si₀.₃O₁.₆₅ on InP", "family": "amorphous insulators on silicon, germanium and other cubic channels", "design": {"channel": "InP", "host": "Al", "guest": "Si", "share": 0.3, "nitrogen": 0}, "what": "one periodic stack of amorphous Al₀.₇Si₀.₃O₁.₆₅ and InP(001), with two interfaces", "formula": "Al44In48O116P40Si19", "method": "A stack is periodic, with two abrupt interfaces on InP(001), and has no native oxide, interlayer, hydrogen or fixed charge. Both of the channel's faces end in In. The insulator has just enough extra anions to take the electrons of the faces' cut bonds. The insulator was melted and quenched between the faces by the learned potential PET-MAD, with every mass set to 25 u, under restraints that keep the channel whole, its back bonds free of anions, the anions apart and the film unpolarised. Then r²SCAN relaxed it for up to about eight steps at one k-point, with the channel's inner planes held, and lined up the two sides by the potentials at their atoms. The insulator's edges are medians over 6 cells of the glass alone, which PET-MAD quenched and r²SCAN relaxed. They are from PBE0 with 1/ε∞ of exact exchange, in one snapshot of PET-MAD's zero-point and 300 K vibrations. The channel's edges are HSE06's at r²SCAN's lattice, with the valence edge raised as spin–orbit coupling raises r²SCAN's. The code is our DFT code, but for the channel's lattice and spin–orbit shift and the glass's ε∞, which are VASP's.", "check_against_measurements": {"summary": "This method failed its check, against internal photoemission from one group on 12 channels and photoemission from seven groups on silicon. Between channels, a change in the insulator's conduction edge over the channel's valence edge was 0.68 eV off (root mean square), where 0.5 was allowed and predicting no change gives 0.70. A change of insulator was 0.69 eV off for electrons, against 0.64, and 0.87 for holes, against 0.92. Without silica, both were about twice as far off as predicting no change. Against internal photoemission, the conduction edges of insulators other than silica lay 0.5 eV too low on silicon, on average, and 0.5 eV too high on germanium. Barriers for holes were 0.7 eV too high on average, and Al₂O₃'s and HfO₂'s on silicon 0.9 to 2.3 eV too high. Nine of the alloy channels weren't compared, SiGe among them. The channel's gap, which the barrier for electrons subtracts, is unchecked, as are the density, the permittivity and the bonds.", "properties": {}}, "caveats": ["The potential feels no long-range field, and it sets where the ions near the interface end up, and so the interface's dipole. Melting eight pairs again in r²SCAN moved their mean barriers by up to 0.7 eV, and the standard errors leave that out.", "A stack has a gap if r²SCAN gives it over 0.3 eV at its one k-point. The others are averaged in, and the mean is unsound if they are the majority.", "By our own rule, a cell is partly crystallised if its cations' strongest Bragg peak is over half a perfect crystal's. Glassy ones have 0.15 to 0.4 of it, and some lie between.", "The hybrid's gaps of these glasses can miss those of real films by about 2 eV either way. Silica's is 9.9 eV against a measured 8.9 (Afanas'ev and Stesmans, 2000)."], "against_photoemission": "This very pair wasn't compared. In the check's Al₂O₃ on InP, the insulator's conduction edge over the channel's valence edge is within 0.1 eV of one group's measured value, and the barrier for holes is 1.08 eV above what follows from that group's gap of the insulator. This design may miss by another amount.", "this_stack": {"electron_barrier_ev": 2.766, "hole_barrier_ev": 3.771, "r2scan_gap_at_one_k_point_ev": 1.728}, "mean_of_all_stacks": {"electron_barrier_ev": 3.497, "hole_barrier_ev": 3.041, "percent_with_a_gap": 100.0}, "partly_crystallised": false, "strongest_bragg_peak_of_the_cations": 0.144, "mean_atom_of_the_channel_faces": {"bonds_to_insulator_anions": 2.25, "bonds_to_insulator_cations": 0.5, "bonds_along_the_face": 0.0, "share_with_under_four_bonds": 0.0}, "largest_force_left_ev_angstrom": 0.113, "quench_ps": 13.8, "structure_from_learned_potential": {"lattice_angstrom": [[11.81, 0.0, 0.0], [0.0, 11.81, 0.0], [0.0, 0.0, 34.091]], "sites_fractional": [["In", 0.0104, 0.02, 0.4317], ["In", 0.2293, 0.2398, 0.4264], ["In", 0.0003, 0.5306, 0.4342], ["In", 0.19, 0.7629, 0.4426], ["In", 0.5466, 0.0181, 0.4358], ["In", 0.7537, 0.2499, 0.4387], ["In", 0.4696, 0.4912, 0.43], ["In", 0.7597, 0.7801, 0.4346], ["P", 0.1165, 0.3858, 0.3876], ["P", 0.3856, 0.1184, 0.3938], ["P", 0.1191, 0.8825, 0.387], ["P", 0.37, 0.6441, 0.3911], ["P", 0.6216, 0.3704, 0.394], ["P", 0.8798, 0.14, 0.3896], ["P", 0.6328, 0.8821, 0.3865], ["P", 0.8578, 0.6283, 0.3918], ["In", 0.0042, 0.257, 0.3447], ["In", 0.2587, 0.0016, 0.3471], ["In", 0.9949, 0.7465, 0.3465], ["In", 0.257, 0.5068, 0.3477], ["In", 0.4992, 0.2487, 0.3478], ["In", 0.7585, 0.0091, 0.3459], ["In", 0.5016, 0.7498, 0.3467], ["In", 0.742, 0.4938, 0.3477], ["P", 0.125, 0.125, 0.3031], ["P", 0.375, 0.375, 0.3031], ["P", 0.125, 0.625, 0.3031], ["P", 0.375, 0.875, 0.3031], ["P", 0.625, 0.125, 0.3031], ["P", 0.875, 0.375, 0.3031], ["P", 0.625, 0.625, 0.3031], ["P", 0.875, 0.875, 0.3031], ["In", 0.0, 0.0, 0.2598], ["In", 0.25, 0.25, 0.2598], ["In", 0.0, 0.5, 0.2598], ["In", 0.25, 0.75, 0.2598], ["In", 0.5, 0.0, 0.2598], ["In", 0.75, 0.25, 0.2598], ["In", 0.5, 0.5, 0.2598], ["In", 0.75, 0.75, 0.2598], ["P", 0.125, 0.375, 0.2165], ["P", 0.375, 0.125, 0.2165], ["P", 0.125, 0.875, 0.2165], ["P", 0.375, 0.625, 0.2165], ["P", 0.625, 0.375, 0.2165], ["P", 0.875, 0.125, 0.2165], ["P", 0.625, 0.875, 0.2165], ["P", 0.875, 0.625, 0.2165], ["In", 0.0, 0.25, 0.1732], ["In", 0.25, 0.0, 0.1732], ["In", 0.0, 0.75, 0.1732], ["In", 0.25, 0.5, 0.1732], ["In", 0.5, 0.25, 0.1732], ["In", 0.75, 0.0, 0.1732], ["In", 0.5, 0.75, 0.1732], ["In", 0.75, 0.5, 0.1732], ["P", 0.125, 0.125, 0.1299], ["P", 0.375, 0.375, 0.1299], ["P", 0.125, 0.625, 0.1299], ["P", 0.375, 0.875, 0.1299], ["P", 0.625, 0.125, 0.1299], ["P", 0.875, 0.375, 0.1299], ["P", 0.625, 0.625, 0.1299], ["P", 0.875, 0.875, 0.1299], ["In", 0.0044, 0.0007, 0.0825], ["In", 0.2375, 0.2587, 0.0878], ["In", 0.0006, 0.5007, 0.0862], ["In", 0.2457, 0.7535, 0.0838], ["In", 0.5005, 0.002, 0.0893], ["In", 0.7525, 0.248, 0.0861], ["In", 0.4956, 0.5101, 0.0869], ["In", 0.7521, 0.7493, 0.087], ["P", 0.1277, 0.3836, 0.0413], ["P", 0.3578, 0.1156, 0.0505], ["P", 0.1255, 0.8695, 0.0336], ["P", 0.387, 0.6453, 0.039], ["P", 0.6171, 0.3769, 0.0458], ["P", 0.8794, 0.1336, 0.0402], ["P", 0.6381, 0.893, 0.0479], ["P", 0.8678, 0.618, 0.046], ["In", 0.9867, 0.2702, 0.9934], ["In", 0.282, 0.9887, 0.9951], ["In", 0.9871, 0.7255, 0.9937], ["In", 0.2816, 0.4879, 0.0037], ["In", 0.4756, 0.2475, 0.014], ["In", 0.7768, 0.9824, 0.9983], ["In", 0.5096, 0.7986, 0.0001], ["In", 0.7421, 0.4917, 0.0002], ["O", 0.7838, 0.6068, 0.9481], ["Si", 0.2443, 0.7243, 0.793], ["Al", 0.4602, 0.0647, 0.6209], ["O", 0.2351, 0.536, 0.5919], ["O", 0.8133, 0.5538, 0.629], ["O", 0.7404, 0.2664, 0.7495], ["Al", 0.1426, 0.8638, 0.7304], ["O", 0.7069, 0.9485, 0.5301], ["Al", 0.8834, 0.0336, 0.8314], ["Al", 0.9997, 0.8051, 0.5908], ["O", 0.8693, 0.8853, 0.4686], ["O", 0.8432, 0.4601, 0.8949], ["O", 0.1416, 0.8207, 0.7829], ["Si", 0.1985, 0.1706, 0.9435], ["O", 0.7096, 0.8431, 0.7441], ["O", 0.8129, 0.0172, 0.8751], ["O", 0.5121, 0.7793, 0.6941], ["O", 0.2273, 0.6876, 0.8969], ["O", 0.149, 0.6317, 0.5274], ["O", 0.3731, 0.0705, 0.668], ["Si", 0.7432, 0.7423, 0.9503], ["O", 0.9863, 0.5515, 0.686], ["O", 0.7853, 0.3383, 0.4874], ["O", 0.6788, 0.7726, 0.8217], ["Al", 0.3666, 0.7736, 0.7122], ["O", 0.3102, 0.0978, 0.9475], ["Al", 0.4786, 0.7772, 0.641], ["O", 0.6607, 0.994, 0.9397], ["O", 0.188, 0.6093, 0.814], ["O", 0.8393, 0.0554, 0.7333], ["O", 0.5384, 0.8033, 0.5476], ["Al", 0.7148, 0.9721, 0.7177], ["O", 0.208, 0.9405, 0.6229], ["O", 0.1075, 0.1296, 0.9085], ["Al", 0.7553, 0.2995, 0.535], ["O", 0.9886, 0.456, 0.8223], ["Si", 0.4965, 0.3747, 0.72], ["O", 0.3439, 0.3638, 0.4446], ["O", 0.2843, 0.3216, 0.6444], ["O", 0.4815, 0.0835, 0.8907], ["Si", 0.782, 0.9623, 0.9164], ["O", 0.3062, 0.7068, 0.7514], ["O", 0.9779, 0.5348, 0.5782], ["O", 0.9489, 0.0315, 0.6656], ["Si", 0.9649, 0.0583, 0.7106], ["O", 0.0331, 0.3453, 0.7661], ["O", 0.7637, 0.0447, 0.6034], ["Al", 0.2657, 0.4211, 0.6805], ["O", 0.4252, 0.409, 0.5703], ["Si", 0.1884, 0.5449, 0.4945], ["Al", 0.2362, 0.2397, 0.813], ["O", 0.0013, 0.9557, 0.6], ["Si", 0.5474, 0.543, 0.7834], ["Si", 0.1054, 0.6116, 0.7031], ["Al", 0.6348, 0.728, 0.7209], ["Al", 0.0339, 0.8651, 0.8196], ["O", 0.5621, 0.0894, 0.5716], ["O", 0.7438, 0.9612, 0.6673], ["O", 0.559, 0.6359, 0.749], ["O", 0.0962, 0.746, 0.7031], ["O", 0.0915, 0.2642, 0.8428], ["Al", 0.1574, 0.0399, 0.8699], ["O", 0.607, 0.3112, 0.5486], ["O", 0.0243, 0.6991, 0.4586], ["O", 0.765, 0.1459, 0.5354], ["Al", 0.7564, 0.7011, 0.6332], ["O", 0.7448, 0.6691, 0.6874], ["Si", 0.2565, 0.2356, 0.6096], ["O", 0.3857, 0.2767, 0.8267], ["O", 0.4133, 0.6771, 0.6059], ["O", 0.0319, 0.5635, 0.9692], ["O", 0.4988, 0.4527, 0.492], ["O", 0.2658, 0.1259, 0.8495], ["O", 0.2475, 0.515, 0.9452], ["Al", 0.2651, 0.6621, 0.6261], ["O", 0.8181, 0.3768, 0.5729], ["O", 0.439, 0.3151, 0.8992], ["Al", 0.7473, 0.8754, 0.7957], ["O", 0.1212, 0.7166, 0.6061], ["O", 0.3787, 0.1728, 0.595], ["O", 0.5657, 0.1335, 0.6484], ["O", 0.05, 0.9751, 0.7324], ["O", 0.8949, 0.891, 0.8054], ["Al", 0.9317, 0.5378, 0.8612], ["Si", 0.1065, 0.2616, 0.7383], ["O", 0.3243, 0.7559, 0.8291], ["Si", 0.1283, 0.0226, 0.5975], ["O", 0.6649, 0.55, 0.8073], ["O", 0.9526, 0.0666, 0.4938], ["O", 0.2203, 0.3176, 0.5731], ["O", 0.0429, 0.0093, 0.8374], ["O", 0.2318, 0.395, 0.8013], ["Al", 0.9468, 0.4642, 0.9374], ["Al", 0.7077, 0.1025, 0.6502], ["O", 0.0825, 0.756, 0.9386], ["O", 0.7736, 0.8215, 0.9125], ["Al", 0.4027, 0.1867, 0.8693], ["O", 0.147, 0.1181, 0.4611], ["O", 0.2621, 0.6166, 0.4635], ["Si", 0.7116, 0.6486, 0.8382], ["O", 0.5457, 0.1885, 0.9616], ["O", 0.8699, 0.3979, 0.978], ["O", 0.135, 0.1734, 0.9845], ["O", 0.7384, 0.0275, 0.8], ["O", 0.4065, 0.3771, 0.9702], ["Al", 0.8344, 0.5497, 0.6815], ["O", 0.6113, 0.7277, 0.96], ["O", 0.6353, 0.4258, 0.9408], ["O", 0.0404, 0.5364, 0.8965], ["O", 0.7087, 0.0817, 0.4585], ["Si", 0.6938, 0.057, 0.5616], ["O", 0.0924, 0.4617, 0.4779], ["O", 0.3943, 0.4511, 0.7021], ["Al", 0.7828, 0.1451, 0.7728], ["Al", 0.8693, 0.9528, 0.6327], ["Al", 0.4836, 0.2196, 0.5562], ["O", 0.0105, 0.1896, 0.7146], ["O", 0.8892, 0.1829, 0.8088], ["Al", 0.9776, 0.3061, 0.8122], ["O", 0.594, 0.0495, 0.7216], ["O", 0.4448, 0.9426, 0.9717], ["O", 0.6178, 0.7344, 0.6206], ["O", 0.5276, 0.4179, 0.764], ["O", 0.4575, 0.2458, 0.7197], ["O", 0.1189, 0.5535, 0.7448], ["O", 0.1496, 0.037, 0.5511], ["Al", 0.3255, 0.4082, 0.9188], ["Si", 0.892, 0.4545, 0.6009], ["O", 0.1329, 0.3546, 0.7012], ["O", 0.9588, 0.3798, 0.6336], ["Al", 0.0896, 0.2759, 0.8937], ["O", 0.0575, 0.7806, 0.8595], ["Al", 0.1305, 0.6036, 0.9308], ["O", 0.2781, 0.4534, 0.5183], ["O", 0.8733, 0.003, 0.9491], ["O", 0.8411, 0.4101, 0.7011], ["Al", 0.5412, 0.6844, 0.5765], ["Al", 0.1005, 0.0408, 0.5038], ["O", 0.6632, 0.7658, 0.4837], ["Al", 0.9906, 0.3916, 0.682], ["Al", 0.1157, 0.4869, 0.7909], ["Al", 0.5486, 0.4494, 0.5414], ["O", 0.3203, 0.4868, 0.8718], ["O", 0.406, 0.229, 0.5139], ["O", 0.4442, 0.9164, 0.6271], ["Si", 0.2917, 0.4321, 0.5667], ["O", 0.1055, 0.8988, 0.4826], ["O", 0.9695, 0.7833, 0.5426], ["O", 0.197, 0.1963, 0.7641], ["O", 0.3232, 0.7621, 0.6616], ["O", 0.8677, 0.7997, 0.6215], ["O", 0.7666, 0.2187, 0.6731], ["Al", 0.3094, 0.9352, 0.6593], ["O", 0.1966, 0.9198, 0.8957], ["O", 0.848, 0.6392, 0.8402], ["Al", 0.1027, 0.6021, 0.573], ["O", 0.6207, 0.3846, 0.6963], ["O", 0.4357, 0.5478, 0.812], ["O", 0.0072, 0.3268, 0.9305], ["O", 0.1528, 0.1483, 0.6168], ["Al", 0.529, 0.3245, 0.9398], ["O", 0.205, 0.5641, 0.6706], ["Al", 0.4901, 0.1225, 0.6962], ["Al", 0.3831, 0.3572, 0.493], ["Al", 0.2936, 0.629, 0.8555], ["Si", 0.1388, 0.7983, 0.8968], ["Si", 0.5979, 0.8565, 0.5102], ["Al", 0.7136, 0.5181, 0.9113], ["Al", 0.3635, 0.4241, 0.8254], ["Al", 0.9872, 0.8062, 0.4932], ["O", 0.2801, 0.9014, 0.7118], ["Si", 0.7357, 0.3127, 0.7054], ["O", 0.6069, 0.5684, 0.559], ["O", 0.2249, 0.2929, 0.9185], ["O", 0.5133, 0.9394, 0.487], ["O", 0.6526, 0.6111, 0.8791], ["Al", 0.8094, 0.0212, 0.4926], ["O", 0.8202, 0.7977, 0.9859], ["Al", 0.5178, 0.0479, 0.9383]]}, "structure_after_r2scan": {"lattice_angstrom": [[11.81, 0.0, 0.0], [0.0, 11.81, 0.0], [0.0, 0.0, 34.091]], "sites_fractional": [["In", 0.0028, 0.0239, 0.4284], ["In", 0.2282, 0.226, 0.4259], ["In", 0.9956, 0.514, 0.4353], ["In", 0.1732, 0.7482, 0.4454], ["In", 0.5369, 0.0046, 0.4351], ["In", 0.7417, 0.2366, 0.438], ["In", 0.4646, 0.482, 0.4299], ["In", 0.7522, 0.7632, 0.4354], ["P", 0.1161, 0.3784, 0.389], ["P", 0.3829, 0.1095, 0.3927], ["P", 0.1133, 0.8749, 0.3892], ["P", 0.3678, 0.6425, 0.3938], ["P", 0.6169, 0.3654, 0.3936], ["P", 0.8719, 0.1402, 0.3877], ["P", 0.6321, 0.8737, 0.3867], ["P", 0.8571, 0.6187, 0.3921], ["In", 0.0026, 0.2559, 0.3442], ["In", 0.2522, 0.9946, 0.3471], ["In", 0.9906, 0.7419, 0.3468], ["In", 0.255, 0.505, 0.349], ["In", 0.4949, 0.2446, 0.3473], ["In", 0.7533, 0.0034, 0.3457], ["In", 0.4979, 0.7453, 0.347], ["In", 0.7389, 0.49, 0.3472], ["P", 0.125, 0.125, 0.3031], ["P", 0.375, 0.375, 0.3031], ["P", 0.125, 0.625, 0.3031], ["P", 0.375, 0.875, 0.3031], ["P", 0.625, 0.125, 0.3031], ["P", 0.875, 0.375, 0.3031], ["P", 0.625, 0.625, 0.3031], ["P", 0.875, 0.875, 0.3031], ["In", 0.0, 0.0, 0.2598], ["In", 0.25, 0.25, 0.2598], ["In", 0.0, 0.5, 0.2598], ["In", 0.25, 0.75, 0.2598], ["In", 0.5, 0.0, 0.2598], ["In", 0.75, 0.25, 0.2598], ["In", 0.5, 0.5, 0.2598], ["In", 0.75, 0.75, 0.2598], ["P", 0.125, 0.375, 0.2165], ["P", 0.375, 0.125, 0.2165], ["P", 0.125, 0.875, 0.2165], ["P", 0.375, 0.625, 0.2165], ["P", 0.625, 0.375, 0.2165], ["P", 0.875, 0.125, 0.2165], ["P", 0.625, 0.875, 0.2165], ["P", 0.875, 0.625, 0.2165], ["In", 0.0, 0.25, 0.1732], ["In", 0.25, 0.0, 0.1732], ["In", 0.0, 0.75, 0.1732], ["In", 0.25, 0.5, 0.1732], ["In", 0.5, 0.25, 0.1732], ["In", 0.75, 0.0, 0.1732], ["In", 0.5, 0.75, 0.1732], ["In", 0.75, 0.5, 0.1732], ["P", 0.125, 0.125, 0.1299], ["P", 0.375, 0.375, 0.1299], ["P", 0.125, 0.625, 0.1299], ["P", 0.375, 0.875, 0.1299], ["P", 0.625, 0.125, 0.1299], ["P", 0.875, 0.375, 0.1299], ["P", 0.625, 0.625, 0.1299], ["P", 0.875, 0.875, 0.1299], ["In", 0.0051, 0.9982, 0.0819], ["In", 0.2382, 0.2573, 0.0874], ["In", 0.0043, 0.4977, 0.0865], ["In", 0.2445, 0.7523, 0.0832], ["In", 0.5001, 0.0019, 0.0889], ["In", 0.7515, 0.2473, 0.086], ["In", 0.4955, 0.5084, 0.0867], ["In", 0.7494, 0.7515, 0.0874], ["P", 0.1234, 0.3765, 0.0401], ["P", 0.3562, 0.1134, 0.0495], ["P", 0.1227, 0.8649, 0.0321], ["P", 0.3824, 0.6378, 0.038], ["P", 0.616, 0.3751, 0.0447], ["P", 0.873, 0.126, 0.0398], ["P", 0.6329, 0.889, 0.0468], ["P", 0.8723, 0.6211, 0.0476], ["In", 0.9794, 0.26, 0.9933], ["In", 0.2788, 0.9859, 0.9948], ["In", 0.9791, 0.7193, 0.9912], ["In", 0.2796, 0.4779, 0.0021], ["In", 0.4761, 0.243, 0.0124], ["In", 0.7721, 0.9747, 0.9967], ["In", 0.5014, 0.7921, 1.0], ["In", 0.7513, 0.4941, 0.0044], ["O", 0.7629, 0.5957, 0.9493], ["Si", 0.2316, 0.7014, 0.7905], ["Al", 0.4391, 0.0443, 0.6178], ["O", 0.237, 0.511, 0.5926], ["O", 0.8045, 0.5361, 0.6262], ["O", 0.7257, 0.2426, 0.7457], ["Al", 0.1266, 0.8408, 0.7288], ["O", 0.6862, 0.9278, 0.5288], ["Al", 0.872, 0.0131, 0.8287], ["Al", 0.9901, 0.7913, 0.595], ["O", 0.8509, 0.8629, 0.4755], ["O", 0.8331, 0.4533, 0.8954], ["O", 0.1287, 0.798, 0.781], ["Si", 0.185, 0.1567, 0.9415], ["O", 0.6946, 0.8213, 0.7411], ["O", 0.8074, 0.0031, 0.8735], ["O", 0.4942, 0.7553, 0.6913], ["O", 0.2149, 0.6716, 0.895], ["O", 0.159, 0.6159, 0.5262], ["O", 0.3513, 0.0484, 0.6655], ["Si", 0.7302, 0.7334, 0.9495], ["O", 0.9696, 0.5298, 0.6857], ["O", 0.7746, 0.3196, 0.4875], ["O", 0.668, 0.7502, 0.8181], ["Al", 0.3476, 0.7494, 0.7086], ["O", 0.2966, 0.0838, 0.9441], ["Al", 0.4616, 0.7576, 0.6381], ["O", 0.6589, 0.9854, 0.9385], ["O", 0.1741, 0.5883, 0.8125], ["O", 0.8226, 0.0329, 0.7306], ["O", 0.52, 0.78, 0.5446], ["Al", 0.6966, 0.9511, 0.7156], ["O", 0.1829, 0.9201, 0.6209], ["O", 0.0933, 0.1128, 0.9072], ["Al", 0.7445, 0.2767, 0.5345], ["O", 0.9751, 0.4336, 0.8209], ["Si", 0.4829, 0.3512, 0.7173], ["O", 0.34, 0.3535, 0.4431], ["O", 0.2701, 0.2985, 0.6429], ["O", 0.4764, 0.0692, 0.8889], ["Si", 0.7786, 0.949, 0.9152], ["O", 0.2921, 0.6833, 0.7488], ["O", 0.9631, 0.5137, 0.5715], ["O", 0.9357, 0.0031, 0.6641], ["Si", 0.9494, 0.0337, 0.709], ["O", 0.0184, 0.3222, 0.7641], ["O", 0.742, 0.0231, 0.6015], ["Al", 0.251, 0.4001, 0.6782], ["O", 0.4131, 0.3728, 0.5665], ["Si", 0.1749, 0.5192, 0.4939], ["Al", 0.2245, 0.2193, 0.8112], ["O", 0.98, 0.9415, 0.5964], ["Si", 0.538, 0.518, 0.781], ["Si", 0.0901, 0.5887, 0.7022], ["Al", 0.6182, 0.7062, 0.7181], ["Al", 0.0219, 0.8452, 0.8175], ["O", 0.543, 0.0724, 0.5696], ["O", 0.7252, 0.9411, 0.6652], ["O", 0.5489, 0.6125, 0.7471], ["O", 0.079, 0.7232, 0.702], ["O", 0.0757, 0.2411, 0.8411], ["Al", 0.143, 0.0238, 0.8683], ["O", 0.5971, 0.2887, 0.5473], ["O", 0.0083, 0.683, 0.4614], ["O", 0.7527, 0.1217, 0.5339], ["Al", 0.7413, 0.6803, 0.6311], ["O", 0.7279, 0.6459, 0.6846], ["Si", 0.238, 0.2158, 0.6078], ["O", 0.3745, 0.2557, 0.8242], ["O", 0.4004, 0.6595, 0.603], ["O", 0.0164, 0.5521, 0.9664], ["O", 0.4912, 0.4385, 0.4921], ["O", 0.2532, 0.1079, 0.8484], ["O", 0.236, 0.5012, 0.9441], ["Al", 0.2492, 0.6369, 0.6213], ["O", 0.8059, 0.3525, 0.5727], ["O", 0.4195, 0.2951, 0.897], ["Al", 0.7354, 0.8539, 0.7927], ["O", 0.1049, 0.6934, 0.6041], ["O", 0.357, 0.15, 0.5922], ["O", 0.5431, 0.113, 0.6461], ["O", 0.0326, 0.9506, 0.7317], ["O", 0.8826, 0.8703, 0.8031], ["Al", 0.9224, 0.5201, 0.8597], ["Si", 0.0917, 0.2384, 0.7362], ["O", 0.3133, 0.733, 0.8262], ["Si", 0.1084, 0.0081, 0.5958], ["O", 0.6545, 0.5263, 0.8058], ["O", 0.9421, 0.0525, 0.4899], ["O", 0.2041, 0.2969, 0.571], ["O", 0.0314, 0.9896, 0.8349], ["O", 0.2175, 0.3739, 0.801], ["Al", 0.9364, 0.448, 0.9362], ["Al", 0.6839, 0.0801, 0.6479], ["O", 0.0717, 0.7415, 0.9367], ["O", 0.7682, 0.8084, 0.9114], ["Al", 0.3909, 0.167, 0.8675], ["O", 0.1417, 0.1025, 0.4601], ["O", 0.227, 0.5824, 0.456], ["Si", 0.7022, 0.6276, 0.8355], ["O", 0.5365, 0.1759, 0.9598], ["O", 0.8613, 0.3878, 0.9782], ["O", 0.1265, 0.1628, 0.9833], ["O", 0.7245, 0.0056, 0.7973], ["O", 0.3961, 0.3643, 0.9676], ["Al", 0.8193, 0.5276, 0.6788], ["O", 0.5969, 0.7295, 0.957], ["O", 0.6193, 0.4068, 0.9347], ["O", 0.0345, 0.5155, 0.8939], ["O", 0.7, 0.0661, 0.4571], ["Si", 0.6732, 0.0366, 0.5594], ["O", 0.0665, 0.4428, 0.4839], ["O", 0.3802, 0.4281, 0.7001], ["Al", 0.7687, 0.1239, 0.7703], ["Al", 0.8479, 0.9352, 0.6309], ["Al", 0.4643, 0.2067, 0.5546], ["O", 0.9965, 0.164, 0.7131], ["O", 0.8755, 0.1614, 0.8059], ["Al", 0.9639, 0.2842, 0.8102], ["O", 0.574, 0.0255, 0.7181], ["O", 0.441, 0.9381, 0.9716], ["O", 0.6042, 0.7186, 0.6182], ["O", 0.5214, 0.3943, 0.7605], ["O", 0.4414, 0.2229, 0.7179], ["O", 0.103, 0.5316, 0.7441], ["O", 0.1328, 0.0266, 0.55], ["Al", 0.311, 0.3921, 0.9175], ["Si", 0.8833, 0.4357, 0.5976], ["O", 0.1178, 0.3313, 0.6992], ["O", 0.9542, 0.3657, 0.6304], ["Al", 0.0723, 0.2586, 0.892], ["O", 0.0443, 0.7617, 0.8578], ["Al", 0.1187, 0.5873, 0.929], ["O", 0.268, 0.4312, 0.5166], ["O", 0.872, 0.9868, 0.9477], ["O", 0.8256, 0.3854, 0.6966], ["Al", 0.5274, 0.664, 0.5746], ["Al", 0.0897, 0.0248, 0.5019], ["O", 0.6432, 0.7443, 0.4812], ["Al", 0.978, 0.3722, 0.6794], ["Al", 0.102, 0.4651, 0.7899], ["Al", 0.541, 0.4274, 0.541], ["O", 0.308, 0.4698, 0.8702], ["O", 0.3982, 0.2086, 0.5096], ["O", 0.4238, 0.8963, 0.6243], ["Si", 0.2788, 0.4103, 0.5656], ["O", 0.094, 0.8782, 0.4866], ["O", 0.9723, 0.7433, 0.5459], ["O", 0.1836, 0.1756, 0.7624], ["O", 0.3044, 0.7397, 0.658], ["O", 0.8533, 0.7816, 0.621], ["O", 0.7501, 0.1937, 0.6693], ["Al", 0.2889, 0.9124, 0.6563], ["O", 0.1848, 0.903, 0.8929], ["O", 0.8391, 0.6186, 0.8366], ["Al", 0.0568, 0.6173, 0.5608], ["O", 0.6047, 0.3589, 0.692], ["O", 0.426, 0.5216, 0.8091], ["O", 0.9892, 0.3081, 0.9288], ["O", 0.1326, 0.131, 0.6165], ["Al", 0.5159, 0.3074, 0.9357], ["O", 0.1882, 0.5409, 0.6704], ["Al", 0.4683, 0.0995, 0.6937], ["Al", 0.3772, 0.3411, 0.4916], ["Al", 0.2788, 0.6104, 0.854], ["Si", 0.1268, 0.7821, 0.8947], ["Si", 0.5801, 0.8364, 0.5079], ["Al", 0.7003, 0.5058, 0.9111], ["Al", 0.3507, 0.403, 0.8246], ["Al", 0.9732, 0.7899, 0.4952], ["O", 0.262, 0.8777, 0.7089], ["Si", 0.7204, 0.2885, 0.7015], ["O", 0.5956, 0.5448, 0.561], ["O", 0.207, 0.2795, 0.9167], ["O", 0.4976, 0.9223, 0.4852], ["O", 0.6455, 0.5977, 0.8772], ["Al", 0.7975, 0.0063, 0.4919], ["O", 0.808, 0.7866, 0.9854], ["Al", 0.5147, 0.0356, 0.9366]]}, "definitions": "The barrier for holes is the channel's valence edge less the insulator's, and that for electrons is the insulator's conduction edge less the channel's. By our own rule, the glass's valence edge passes over one filled level for every 20 anions, which in oxides usually puts it 0.2 to 0.7 eV under the highest, and with nitrogen can put it further. Its conduction edge passes over up to as many empty levels that are spread over fewer than ten atoms.", "run_times": ["r²SCAN and HSE06 on the channel's crystal in our DFT code (8 atoms): 28 s on 16 vCPUs (AMD EPYC).", "melt, quench and vibrations of the glass with PET-MAD, 6 runs (122 atoms): 1,939 to 2,261 s each on 4 vCPUs (AMD EPYC, Intel Xeon).", "r²SCAN relaxation of the glass in our DFT code, 6 runs (122 atoms): 97 to 336 s each on 16 vCPUs (AMD EPYC, Intel Xeon).", "levels of the glass in our DFT code, once with HSE06 and twice with dielectric-dependent PBE0, 6 runs (122 atoms): 254 to 381 s each on 16 vCPUs (Intel Xeon).", "melt and quench of the insulator on the channel with PET-MAD, 10 runs (267 atoms): 795 to 1,652 s each on 16 vCPUs (AMD EPYC, Intel Xeon).", "r²SCAN relaxation of the stack in our DFT code, 10 runs (267 atoms): 190 to 432 s each on 16 vCPUs (AMD EPYC, Intel Xeon)."]}